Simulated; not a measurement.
{"formula": "CaAm2(BO3)2", "space_group": "C2/m", "property": "band gap", "method": {"name": "HSE06, without phonons or spin–orbit coupling", "program": "our DFT code", "known_error": "We have no test on such magnets, and in our tests on four magnetic dioxides of actinides HSE06 missed the measured gap by 0.3 eV on average."}, "notes": ["With americium this gap may depend on the code: in our one test, of its diiodide, VASP's was 0.4 eV narrower than our DFT code's.", "HSE06 with spin–orbit coupling isn't set up here for magnets.", "Spin–orbit coupling, which is left out, splits a partly filled f shell, and may change this gap markedly.", "Coordinates of k are in the reciprocal axes of the conventional cell.", "The remaining notes are on the crystal's structure and ground state.", "Nearly all the compounds of Am from which the hull is built are copies of like elements' compounds, so a missing competing phase is likelier than usual.", "A partly filled 5f shell has several states in r²SCAN, and a calculation can end in one that is up to 0.1 eV per atom above the lowest, with another gap and another ranking of the magnetic orders. In our tests against measurement, r²SCAN bound trivalent americium too weakly, by about 0.8 eV for each Am atom, and tetravalent by 0.4. So it can make americium divalent where it really isn't.", "The ground state's moments on americium are the spins alone, without the orbital moments that spin–orbit coupling brings. In trivalent americium, the usual kind, the orbital moment cancels the spin, so americium may really have no moment.", "r²SCAN can give a metal moments that are too large, or that the real one lacks, and can choose the wrong order."], "caution": "The crystal's structure or ground state is in some doubt; see the notes after the results.", "structure": {"cell": {"a": 9.369, "b": 5.284, "c": 6.484, "beta": 120.49}, "sites": [["Ca", "2a", 0, 0, 0], ["Am", "4i", 0.2068, 0, 0.6819], ["B", "4i", 0.4514, 0, 0.2509], ["O", "4i", 0.2827, 0, 0.1504], ["O", "8j", 0.0399, 0.2751, 0.301]], "relaxed_in": "r²SCAN", "starting_structure": "a guess, made by putting other elements into another crystal's structure, with its cell estimated from like compounds, by learned potentials and a fit to DFT's volumes"}, "values": {"band_gap_eV": 0.96, "gap_type": "direct", "valence_top_at": "Γ", "conduction_bottom_at": "Γ", "least_direct_gap_eV": 0.96, "band_gap_with_spin_orbit_eV": null}, "ground_state": {"method": "r²SCAN", "program": "our DFT code", "energy_above_hull_meV_per_atom": 39, "band_gap_eV": 0.0, "band_gap_with_spin_orbit_eV": 0.0, "magnetic_order": "ferromagnetic", "kind_of_order_is_decided_in_this_method": false}, "notes_on_the_results": {"notes": ["Both edges belong to the majority spin.", "The valence bands are as high at the zone-boundary point k = (0, 0, 0.5), to within 0.01 eV.", "The structure was relaxed as a metal's, since r²SCAN leaves it no gap.", "The remaining notes are on the crystal's structure and ground state.", "The magnetic order is undecided, since the lowest states are too close to rank with confidence.", "r²SCAN puts the filled 5f levels of americium too high and the empty ones too low, which can close a gap, and then makes its magnetic order unreliable. Such salts are usually insulators, so the real crystal may well have a gap."]}, "run_times": {"this_property": ["Our DFT code, HSE06 single point with band energies, 2 runs (11 atoms, 5×5×5 k-mesh, spin-polarised): 4.8 min (bands at 5 k-points) and 5.4 min (bands at 7 k-points) on 16 vCPUs.", "Our DFT code, PBEsol+U single point (11 atoms, 3×3×3 k-mesh, spin-polarised): 8 s on 4 vCPUs (Intel Xeon).", "Our DFT code, HSE06 single point (11 atoms, 5×5×5 k-mesh, spin-polarised): 2.0 min on 16 vCPUs (Intel Xeon).", "Together these used 3.2 vCPU-hours."]}}